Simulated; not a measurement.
{"material": "amorphous Al₀.₈Ta₀.₂O₁.₇ on Ge", "family": "amorphous insulators on silicon, germanium and other cubic channels", "design": {"channel": "Ge", "host": "Al", "guest": "Ta", "share": 0.2, "nitrogen": 0}, "what": "one periodic stack of amorphous Al₀.₈Ta₀.₂O₁.₇ and Ge(001), with two interfaces", "formula": "Al40Ta10Ge88O101", "method": "A stack is periodic, with two abrupt interfaces on Ge(001), and has no native oxide, interlayer, hydrogen or fixed charge. The insulator has just enough extra anions to take the electrons of the faces' cut bonds. The insulator was melted and quenched between the faces by the learned potential PET-MAD, with every mass set to 25 u, under restraints that keep the channel whole, its back bonds free of anions, the anions apart and the film unpolarised. Then r²SCAN relaxed it for up to about eight steps at one k-point, with the channel's inner planes held, and lined up the two sides by the potentials at their atoms. The insulator's edges are medians over 6 cells of the glass alone, which PET-MAD quenched and r²SCAN relaxed. They are from PBE0 with 1/ε∞ of exact exchange, in one snapshot of PET-MAD's zero-point and 300 K vibrations. The channel's edges are HSE06's at r²SCAN's lattice, with the valence edge raised as spin–orbit coupling raises r²SCAN's. The code is our DFT code, but for the channel's lattice and spin–orbit shift and the glass's ε∞, which are VASP's.", "check_against_measurements": {"summary": "This method failed its check, against internal photoemission from one group on 12 channels and photoemission from seven groups on silicon. Between channels, a change in the insulator's conduction edge over the channel's valence edge was 0.68 eV off (root mean square), where 0.5 was allowed and predicting no change gives 0.70. A change of insulator was 0.69 eV off for electrons, against 0.64, and 0.87 for holes, against 0.92. Without silica, both were about twice as far off as predicting no change. Against internal photoemission, the conduction edges of insulators other than silica lay 0.5 eV too low on silicon, on average, and 0.5 eV too high on germanium. Barriers for holes were 0.7 eV too high on average, and Al₂O₃'s and HfO₂'s on silicon 0.9 to 2.3 eV too high. Nine of the alloy channels weren't compared, SiGe among them. The channel's gap, which the barrier for electrons subtracts, is unchecked, as are the density, the permittivity and the bonds.", "properties": {}}, "caveats": ["The potential feels no long-range field, and it sets where the ions near the interface end up, and so the interface's dipole. Melting eight pairs again in r²SCAN moved their mean barriers by up to 0.7 eV, and the standard errors leave that out.", "A stack has a gap if r²SCAN gives it over 0.3 eV at its one k-point. The others are averaged in, and the mean is unsound if they are the majority.", "By our own rule, a cell is partly crystallised if its cations' strongest Bragg peak is over half a perfect crystal's. Glassy ones have 0.15 to 0.4 of it, and some lie between.", "The hybrid's gaps of these glasses can miss those of real films by about 2 eV either way. Silica's is 9.9 eV against a measured 8.9 (Afanas'ev and Stesmans, 2000)."], "against_photoemission": "This very pair wasn't compared. In the check's Al₂O₃ on Ge, the insulator's conduction edge over the channel's valence edge is 0.58 eV above one group's measured value, and the barrier for holes is 0.48 eV above what follows from that group's gap of the insulator. This design may miss by another amount.", "this_stack": {"electron_barrier_ev": 1.88, "hole_barrier_ev": 4.602, "r2scan_gap_at_one_k_point_ev": 0.907}, "mean_of_all_stacks": {"electron_barrier_ev": 2.494, "hole_barrier_ev": 3.984, "percent_with_a_gap": 100.0}, "partly_crystallised": false, "strongest_bragg_peak_of_the_cations": 0.206, "mean_atom_of_the_channel_faces": {"bonds_to_insulator_anions": 2.125, "bonds_to_insulator_cations": 0.125, "bonds_along_the_face": 0.0, "share_with_under_four_bonds": 0.0}, "largest_force_left_ev_angstrom": 0.44, "quench_ps": 13.8, "structure_from_learned_potential": {"lattice_angstrom": [[11.361, 0.0, 0.0], [0.0, 11.361, 0.0], [0.0, 0.0, 31.944]], "sites_fractional": [["Ge", 0.0274, 0.0368, 0.4388], ["Ge", 0.2459, 0.2582, 0.4358], ["Ge", 0.9997, 0.5373, 0.4473], ["Ge", 0.2341, 0.7263, 0.4482], ["Ge", 0.5226, 0.0204, 0.44], ["Ge", 0.7235, 0.2386, 0.4359], ["Ge", 0.5381, 0.5174, 0.4482], ["Ge", 0.7367, 0.7421, 0.4423], ["Ge", 0.1159, 0.3946, 0.4013], ["Ge", 0.3776, 0.1263, 0.3977], ["Ge", 0.1344, 0.8757, 0.4032], ["Ge", 0.3807, 0.6219, 0.4052], ["Ge", 0.6205, 0.3824, 0.3957], ["Ge", 0.8749, 0.1315, 0.3971], ["Ge", 0.6286, 0.8822, 0.3974], ["Ge", 0.8743, 0.6372, 0.397], ["Ge", 0.0026, 0.2581, 0.3558], ["Ge", 0.2519, 0.9992, 0.356], ["Ge", 0.0062, 0.7589, 0.356], ["Ge", 0.2546, 0.5053, 0.3571], ["Ge", 0.4985, 0.2522, 0.354], ["Ge", 0.7561, 0.0013, 0.354], ["Ge", 0.4993, 0.7491, 0.3575], ["Ge", 0.7535, 0.5033, 0.3548], ["Ge", 0.125, 0.125, 0.3112], ["Ge", 0.375, 0.375, 0.3112], ["Ge", 0.125, 0.625, 0.3112], ["Ge", 0.375, 0.875, 0.3112], ["Ge", 0.625, 0.125, 0.3112], ["Ge", 0.875, 0.375, 0.3112], ["Ge", 0.625, 0.625, 0.3112], ["Ge", 0.875, 0.875, 0.3112], ["Ge", 0.0, 0.0, 0.2667], ["Ge", 0.25, 0.25, 0.2667], ["Ge", 0.0, 0.5, 0.2667], ["Ge", 0.25, 0.75, 0.2667], ["Ge", 0.5, 0.0, 0.2667], ["Ge", 0.75, 0.25, 0.2667], ["Ge", 0.5, 0.5, 0.2667], ["Ge", 0.75, 0.75, 0.2667], ["Ge", 0.125, 0.375, 0.2223], ["Ge", 0.375, 0.125, 0.2223], ["Ge", 0.125, 0.875, 0.2223], ["Ge", 0.375, 0.625, 0.2223], ["Ge", 0.625, 0.375, 0.2223], ["Ge", 0.875, 0.125, 0.2223], ["Ge", 0.625, 0.875, 0.2223], ["Ge", 0.875, 0.625, 0.2223], ["Ge", 0.0, 0.25, 0.1778], ["Ge", 0.25, 0.0, 0.1778], ["Ge", 0.0, 0.75, 0.1778], ["Ge", 0.25, 0.5, 0.1778], ["Ge", 0.5, 0.25, 0.1778], ["Ge", 0.75, 0.0, 0.1778], ["Ge", 0.5, 0.75, 0.1778], ["Ge", 0.75, 0.5, 0.1778], ["Ge", 0.125, 0.125, 0.1334], ["Ge", 0.375, 0.375, 0.1334], ["Ge", 0.125, 0.625, 0.1334], ["Ge", 0.375, 0.875, 0.1334], ["Ge", 0.625, 0.125, 0.1334], ["Ge", 0.875, 0.375, 0.1334], ["Ge", 0.625, 0.625, 0.1334], ["Ge", 0.875, 0.875, 0.1334], ["Ge", 0.9941, 0.0043, 0.0849], ["Ge", 0.2521, 0.2497, 0.0862], ["Ge", 0.0051, 0.4975, 0.0908], ["Ge", 0.2491, 0.7469, 0.0864], ["Ge", 0.506, 0.9993, 0.0878], ["Ge", 0.7481, 0.2495, 0.0859], ["Ge", 0.4989, 0.5041, 0.0882], ["Ge", 0.748, 0.7526, 0.0881], ["Ge", 0.1297, 0.3851, 0.0433], ["Ge", 0.3803, 0.1242, 0.0419], ["Ge", 0.1131, 0.8662, 0.0425], ["Ge", 0.3861, 0.6303, 0.0395], ["Ge", 0.6195, 0.3786, 0.0436], ["Ge", 0.8783, 0.1387, 0.0359], ["Ge", 0.6552, 0.9023, 0.0427], ["Ge", 0.8734, 0.6133, 0.049], ["Ge", 0.9991, 0.2919, 0.9914], ["Ge", 0.2675, 0.9697, 0.0041], ["Ge", 0.0013, 0.7138, 0.9992], ["Ge", 0.259, 0.4991, 0.9931], ["Ge", 0.4777, 0.2799, 0.9958], ["Ge", 0.7959, 0.0393, 0.9722], ["Ge", 0.5075, 0.7863, 0.0039], ["Ge", 0.7716, 0.4794, 0.0012], ["O", 0.9018, 0.1322, 0.7631], ["O", 0.9041, 0.9805, 0.5794], ["O", 0.9786, 0.4424, 0.8719], ["O", 0.2823, 0.398, 0.6192], ["O", 0.6334, 0.9562, 0.8574], ["O", 0.4211, 0.8309, 0.7047], ["O", 0.6174, 0.5227, 0.816], ["O", 0.1714, 0.6057, 0.8547], ["O", 0.9413, 0.9555, 0.8781], ["O", 0.1237, 0.1573, 0.454], ["Al", 0.0599, 0.0353, 0.8545], ["Al", 0.6353, 0.6152, 0.7741], ["O", 0.8374, 0.7168, 0.7192], ["O", 0.754, 0.2942, 0.7324], ["Ta", 0.3814, 0.8013, 0.7612], ["O", 0.3671, 0.8357, 0.8245], ["O", 0.3149, 0.1128, 0.6797], ["O", 0.7708, 0.3187, 0.4794], ["Al", 0.0183, 0.0258, 0.7534], ["Al", 0.474, 0.1301, 0.6694], ["Al", 0.0596, 0.3247, 0.8556], ["O", 0.8258, 0.1465, 0.9347], ["O", 0.7071, 0.1092, 0.6117], ["O", 0.2528, 0.7047, 0.7645], ["O", 0.9247, 0.2552, 0.5462], ["O", 0.7023, 0.3587, 0.6469], ["O", 0.7719, 0.3214, 0.8836], ["O", 0.3452, 0.3541, 0.9746], ["Al", 0.4001, 0.7175, 0.8614], ["O", 0.3919, 0.5746, 0.843], ["O", 0.277, 0.0044, 0.4848], ["Al", 0.5827, 0.4482, 0.5452], ["Al", 0.1569, 0.1135, 0.6635], ["O", 0.4302, 0.958, 0.9063], ["O", 0.0183, 0.6788, 0.7871], ["Al", 0.2968, 0.0394, 0.9137], ["O", 0.4943, 0.2432, 0.6269], ["O", 0.5792, 0.273, 0.9553], ["O", 0.5093, 0.7602, 0.6194], ["Ta", 0.1558, 0.4143, 0.6538], ["O", 0.2249, 0.436, 0.7074], ["O", 0.6519, 0.8956, 0.572], ["O", 0.6656, 0.5868, 0.5541], ["O", 0.7585, 0.5789, 0.8809], ["O", 0.7564, 0.69, 0.7953], ["O", 0.1059, 0.2588, 0.6516], ["Al", 0.5326, 0.843, 0.6683], ["Al", 0.1571, 0.6244, 0.7994], ["O", 0.7828, 0.1044, 0.8427], ["O", 0.232, 0.4945, 0.9358], ["Al", 0.6484, 0.2527, 0.6137], ["O", 0.0054, 0.38, 0.729], ["O", 0.3918, 0.9199, 0.5597], ["O", 0.293, 0.2645, 0.488], ["O", 0.9352, 0.9039, 0.7344], ["Ta", 0.5766, 0.8885, 0.9113], ["O", 0.5705, 0.763, 0.9527], ["O", 0.6838, 0.8711, 0.6783], ["O", 0.909, 0.7108, 0.9518], ["O", 0.9047, 0.6539, 0.5766], ["Al", 0.2715, 0.105, 0.7354], ["Al", 0.8458, 0.8461, 0.6892], ["O", 0.5635, 0.1957, 0.8761], ["O", 0.593, 0.2607, 0.7975], ["O", 0.885, 0.3939, 0.9755], ["Al", 0.4123, 0.2143, 0.8646], ["O", 0.21, 0.0124, 0.9558], ["O", 0.5097, 0.9842, 0.641], ["O", 0.8081, 0.7662, 0.4942], ["O", 0.3842, 0.874, 0.9881], ["O", 0.0858, 0.5483, 0.6304], ["O", 0.6525, 0.0665, 0.7746], ["O", 0.6724, 0.5351, 0.7295], ["O", 0.9437, 0.7914, 0.6455], ["Ta", 0.7351, 0.4943, 0.6783], ["O", 0.8366, 0.4116, 0.8052], ["Al", 0.7914, 0.9303, 0.8601], ["Al", 0.704, 0.0237, 0.6607], ["Al", 0.5743, 0.6269, 0.6032], ["O", 0.8322, 0.9053, 0.8059], ["O", 0.6207, 0.1346, 0.4556], ["Al", 0.5085, 0.9015, 0.5906], ["O", 0.2161, 0.0143, 0.8657], ["O", 0.2599, 0.2567, 0.7511], ["O", 0.9087, 0.9352, 0.9662], ["Al", 0.6029, 0.5751, 0.8678], ["Ta", 0.9722, 0.0979, 0.5417], ["O", 0.3891, 0.3403, 0.8343], ["Al", 0.4332, 0.3896, 0.6276], ["O", 0.306, 0.7627, 0.4935], ["Ta", 0.8845, 0.7626, 0.7727], ["O", 0.0994, 0.0116, 0.6307], ["O", 0.6552, 0.6186, 0.4624], ["O", 0.2039, 0.4758, 0.7912], ["O", 0.4261, 0.0928, 0.8291], ["Ta", 0.1721, 0.6583, 0.9125], ["O", 0.0804, 0.0043, 0.8015], ["O", 0.5184, 0.4503, 0.4969], ["O", 0.2015, 0.3587, 0.8733], ["O", 0.5595, 0.4303, 0.8812], ["O", 0.5511, 0.725, 0.8746], ["Ta", 0.3863, 0.3725, 0.7268], ["Al", 0.7751, 0.6656, 0.9277], ["Al", 0.9357, 0.8506, 0.9218], ["O", 0.3245, 0.1946, 0.9094], ["O", 0.3132, 0.7328, 0.907], ["Al", 0.7967, 0.05, 0.7906], ["Al", 0.1404, 0.362, 0.7606], ["Al", 0.9582, 0.639, 0.6305], ["O", 0.5008, 0.9211, 0.4798], ["O", 0.664, 0.3189, 0.5608], ["Al", 0.2355, 0.3259, 0.9288], ["O", 0.9744, 0.0162, 0.4906], ["O", 0.7766, 0.1006, 0.5282], ["Al", 0.2237, 0.1324, 0.5029], ["Al", 0.8531, 0.187, 0.8847], ["O", 0.4999, 0.4879, 0.591], ["O", 0.0507, 0.2957, 0.7998], ["O", 0.5157, 0.7145, 0.7687], ["O", 0.0985, 0.2781, 0.9492], ["O", 0.6596, 0.9885, 0.947], ["Al", 0.7769, 0.2546, 0.5282], ["Al", 0.9683, 0.9423, 0.6292], ["O", 0.9058, 0.5347, 0.4959], ["O", 0.1133, 0.6331, 0.4637], ["O", 0.4503, 0.4397, 0.6783], ["O", 0.4602, 0.4485, 0.7672], ["O", 0.8846, 0.5387, 0.6632], ["Al", 0.7452, 0.01, 0.5701], ["O", 0.7781, 0.8143, 0.9], ["O", 0.4732, 0.2292, 0.7207], ["O", 0.1231, 0.0798, 0.7177], ["Al", 0.3177, 0.9848, 0.8236], ["O", 0.1277, 0.6461, 0.9744], ["Al", 0.6244, 0.2024, 0.7444], ["Al", 0.5301, 0.394, 0.8183], ["Al", 0.2862, 0.4604, 0.8419], ["O", 0.0717, 0.7837, 0.9055], ["Ta", 0.8928, 0.3125, 0.7649], ["Al", 0.627, 0.3103, 0.9059], ["Ta", 0.8171, 0.6347, 0.5293], ["Al", 0.5965, 0.1122, 0.8297], ["O", 0.6651, 0.6044, 0.6445], ["O", 0.709, 0.5642, 0.9613], ["O", 0.6247, 0.121, 0.6913], ["O", 0.8571, 0.9923, 0.6634], ["O", 0.0045, 0.1806, 0.8684], ["O", 0.1309, 0.1261, 0.5458], ["Al", 0.8331, 0.4518, 0.8607], ["O", 0.3187, 0.9807, 0.7656], ["Al", 0.367, 0.9002, 0.5076]]}, "structure_after_r2scan": {"lattice_angstrom": [[11.361, 0.0, 0.0], [0.0, 11.361, 0.0], [0.0, 0.0, 31.944]], "sites_fractional": [["Ge", 0.0198, 0.0304, 0.4393], ["Ge", 0.2376, 0.2513, 0.4408], ["Ge", 0.0001, 0.5394, 0.4473], ["Ge", 0.232, 0.7214, 0.4496], ["Ge", 0.5177, 0.0225, 0.4432], ["Ge", 0.7198, 0.2374, 0.438], ["Ge", 0.5348, 0.5122, 0.4492], ["Ge", 0.731, 0.7383, 0.4443], ["Ge", 0.1148, 0.3905, 0.4036], ["Ge", 0.3724, 0.1272, 0.4002], ["Ge", 0.1339, 0.8738, 0.4049], ["Ge", 0.3779, 0.6199, 0.406], ["Ge", 0.622, 0.3815, 0.3965], ["Ge", 0.8702, 0.1291, 0.3985], ["Ge", 0.6211, 0.8817, 0.4002], ["Ge", 0.8717, 0.638, 0.3981], ["Ge", 0.0004, 0.2551, 0.3564], ["Ge", 0.2507, 0.9988, 0.3563], ["Ge", 0.0056, 0.7588, 0.3561], ["Ge", 0.2527, 0.5017, 0.3573], ["Ge", 0.4963, 0.2507, 0.3548], ["Ge", 0.752, 0.9975, 0.3549], ["Ge", 0.4978, 0.7471, 0.3575], ["Ge", 0.7529, 0.5029, 0.3546], ["Ge", 0.125, 0.125, 0.3112], ["Ge", 0.375, 0.375, 0.3112], ["Ge", 0.125, 0.625, 0.3112], ["Ge", 0.375, 0.875, 0.3112], ["Ge", 0.625, 0.125, 0.3112], ["Ge", 0.875, 0.375, 0.3112], ["Ge", 0.625, 0.625, 0.3112], ["Ge", 0.875, 0.875, 0.3112], ["Ge", 0.0, 0.0, 0.2667], ["Ge", 0.25, 0.25, 0.2667], ["Ge", 0.0, 0.5, 0.2667], ["Ge", 0.25, 0.75, 0.2667], ["Ge", 0.5, 0.0, 0.2667], ["Ge", 0.75, 0.25, 0.2667], ["Ge", 0.5, 0.5, 0.2667], ["Ge", 0.75, 0.75, 0.2667], ["Ge", 0.125, 0.375, 0.2223], ["Ge", 0.375, 0.125, 0.2223], ["Ge", 0.125, 0.875, 0.2223], ["Ge", 0.375, 0.625, 0.2223], ["Ge", 0.625, 0.375, 0.2223], ["Ge", 0.875, 0.125, 0.2223], ["Ge", 0.625, 0.875, 0.2223], ["Ge", 0.875, 0.625, 0.2223], ["Ge", 0.0, 0.25, 0.1778], ["Ge", 0.25, 0.0, 0.1778], ["Ge", 0.0, 0.75, 0.1778], ["Ge", 0.25, 0.5, 0.1778], ["Ge", 0.5, 0.25, 0.1778], ["Ge", 0.75, 0.0, 0.1778], ["Ge", 0.5, 0.75, 0.1778], ["Ge", 0.75, 0.5, 0.1778], ["Ge", 0.125, 0.125, 0.1334], ["Ge", 0.375, 0.375, 0.1334], ["Ge", 0.125, 0.625, 0.1334], ["Ge", 0.375, 0.875, 0.1334], ["Ge", 0.625, 0.125, 0.1334], ["Ge", 0.875, 0.375, 0.1334], ["Ge", 0.625, 0.625, 0.1334], ["Ge", 0.875, 0.875, 0.1334], ["Ge", 0.9959, 0.0024, 0.0877], ["Ge", 0.2494, 0.251, 0.0887], ["Ge", 0.001, 0.5037, 0.0902], ["Ge", 0.2474, 0.7438, 0.0878], ["Ge", 0.5057, 0.9995, 0.0884], ["Ge", 0.7488, 0.2439, 0.0857], ["Ge", 0.5008, 0.4991, 0.0889], ["Ge", 0.7467, 0.7533, 0.089], ["Ge", 0.1228, 0.3801, 0.0458], ["Ge", 0.3716, 0.1207, 0.0454], ["Ge", 0.106, 0.8602, 0.0465], ["Ge", 0.3779, 0.6192, 0.0418], ["Ge", 0.6174, 0.3715, 0.0436], ["Ge", 0.8807, 0.1256, 0.0365], ["Ge", 0.6466, 0.8928, 0.0422], ["Ge", 0.8696, 0.6209, 0.0471], ["Ge", 0.9918, 0.2826, 0.996], ["Ge", 0.2554, 0.9679, 0.0107], ["Ge", 0.9815, 0.7404, 0.9967], ["Ge", 0.2626, 0.4748, 0.9971], ["Ge", 0.4743, 0.2612, 0.9993], ["Ge", 0.7929, 0.9951, 0.9777], ["Ge", 0.4906, 0.7774, 0.0099], ["Ge", 0.7681, 0.4774, 0.0036], ["O", 0.8995, 0.0929, 0.7705], ["O", 0.8862, 0.9558, 0.5805], ["O", 0.9533, 0.4114, 0.8738], ["O", 0.2566, 0.3633, 0.62], ["O", 0.6095, 0.9292, 0.8578], ["O", 0.4147, 0.7896, 0.7071], ["O", 0.5897, 0.4748, 0.8207], ["O", 0.1706, 0.5796, 0.8557], ["O", 0.921, 0.9319, 0.8794], ["O", 0.1101, 0.1528, 0.4577], ["Al", 0.047, 0.0079, 0.8591], ["Al", 0.6181, 0.5758, 0.7802], ["O", 0.8124, 0.6894, 0.7225], ["O", 0.742, 0.2388, 0.7374], ["Ta", 0.37, 0.7714, 0.7637], ["O", 0.3419, 0.8117, 0.8268], ["O", 0.2967, 0.0811, 0.6792], ["O", 0.7603, 0.3116, 0.4844], ["Al", 0.0138, 0.9873, 0.7578], ["Al", 0.4553, 0.0952, 0.6679], ["Al", 0.0438, 0.2999, 0.8586], ["O", 0.8366, 0.0971, 0.9394], ["O", 0.6892, 0.0822, 0.6128], ["O", 0.2398, 0.6767, 0.7666], ["O", 0.9048, 0.2312, 0.5511], ["O", 0.6776, 0.3276, 0.6514], ["O", 0.752, 0.2815, 0.8907], ["O", 0.3397, 0.3391, 0.9769], ["Al", 0.3803, 0.6981, 0.8643], ["O", 0.3903, 0.5472, 0.8529], ["O", 0.2535, 0.9894, 0.4873], ["Al", 0.5681, 0.4233, 0.5446], ["Al", 0.1379, 0.0773, 0.6654], ["O", 0.4195, 0.9414, 0.9132], ["O", 0.0023, 0.6511, 0.7898], ["Al", 0.2845, 0.0206, 0.9183], ["O", 0.4753, 0.2113, 0.6267], ["O", 0.5667, 0.2166, 0.9592], ["O", 0.4864, 0.7327, 0.6168], ["Ta", 0.1288, 0.3791, 0.6542], ["O", 0.2039, 0.4031, 0.707], ["O", 0.6366, 0.8706, 0.5752], ["O", 0.6476, 0.5605, 0.5571], ["O", 0.7277, 0.537, 0.8809], ["O", 0.7431, 0.6472, 0.7996], ["O", 0.0833, 0.2224, 0.6555], ["Al", 0.5169, 0.8036, 0.6673], ["Al", 0.1419, 0.5977, 0.801], ["O", 0.7678, 0.0719, 0.8455], ["O", 0.2087, 0.4816, 0.9428], ["Al", 0.6304, 0.2258, 0.6145], ["O", 0.9874, 0.3502, 0.7322], ["O", 0.3732, 0.9107, 0.5619], ["O", 0.2803, 0.2498, 0.494], ["O", 0.9249, 0.8706, 0.7378], ["Ta", 0.5582, 0.8574, 0.9139], ["O", 0.5364, 0.7467, 0.9576], ["O", 0.6668, 0.8351, 0.6781], ["O", 0.909, 0.6667, 0.9425], ["O", 0.8774, 0.6302, 0.5757], ["Al", 0.2615, 0.075, 0.7353], ["Al", 0.8291, 0.8154, 0.691], ["O", 0.5422, 0.1727, 0.8744], ["O", 0.5612, 0.2177, 0.7942], ["O", 0.8781, 0.3838, 0.9801], ["Al", 0.3898, 0.1916, 0.8653], ["O", 0.1994, 0.004, 0.9616], ["O", 0.4942, 0.9503, 0.6424], ["O", 0.798, 0.7601, 0.4979], ["O", 0.3714, 0.871, 0.9973], ["O", 0.0514, 0.5117, 0.6333], ["O", 0.6349, 0.0273, 0.7768], ["O", 0.6578, 0.4946, 0.7353], ["O", 0.9239, 0.7605, 0.6469], ["Ta", 0.6996, 0.4701, 0.6798], ["O", 0.8121, 0.3595, 0.8094], ["Al", 0.7681, 0.9051, 0.8617], ["Al", 0.6824, 0.9874, 0.6596], ["Al", 0.55, 0.5967, 0.6021], ["O", 0.8139, 0.8724, 0.8081], ["O", 0.6133, 0.1388, 0.459], ["Al", 0.4902, 0.8758, 0.5904], ["O", 0.1985, 0.9879, 0.8728], ["O", 0.2417, 0.2262, 0.7516], ["O", 0.9084, 0.8728, 0.9686], ["Al", 0.5575, 0.5337, 0.8729], ["Ta", 0.956, 0.0765, 0.5434], ["O", 0.3738, 0.321, 0.836], ["Al", 0.409, 0.3561, 0.6247], ["O", 0.3115, 0.7534, 0.4941], ["Ta", 0.8643, 0.7293, 0.7758], ["O", 0.0806, 0.9735, 0.6337], ["O", 0.6547, 0.6112, 0.4685], ["O", 0.1904, 0.4495, 0.7929], ["O", 0.3927, 0.0644, 0.8318], ["Ta", 0.1543, 0.646, 0.9159], ["O", 0.0946, 0.9744, 0.8056], ["O", 0.5077, 0.4361, 0.4961], ["O", 0.185, 0.3418, 0.877], ["O", 0.533, 0.4074, 0.9018], ["O", 0.5318, 0.7005, 0.879], ["Ta", 0.3646, 0.3372, 0.7235], ["Al", 0.7692, 0.6284, 0.9228], ["Al", 0.921, 0.8085, 0.9156], ["O", 0.3089, 0.1773, 0.9119], ["O", 0.2966, 0.7171, 0.9103], ["Al", 0.7797, 0.0185, 0.793], ["Al", 0.1248, 0.3352, 0.7625], ["Al", 0.9302, 0.6109, 0.6283], ["O", 0.4924, 0.9363, 0.4866], ["O", 0.6466, 0.294, 0.563], ["Al", 0.2218, 0.309, 0.9319], ["O", 0.9616, 0.0059, 0.4909], ["O", 0.76, 0.0784, 0.5291], ["Al", 0.2038, 0.1189, 0.5055], ["Al", 0.839, 0.1497, 0.8892], ["O", 0.4773, 0.4562, 0.5896], ["O", 0.0389, 0.2694, 0.8029], ["O", 0.5, 0.6801, 0.7767], ["O", 0.0884, 0.2609, 0.9538], ["O", 0.6647, 0.9477, 0.9456], ["Al", 0.7603, 0.2321, 0.5298], ["Al", 0.9469, 0.9107, 0.6297], ["O", 0.899, 0.5283, 0.4944], ["O", 0.1105, 0.6323, 0.4678], ["O", 0.4298, 0.4039, 0.6759], ["O", 0.4362, 0.4201, 0.7634], ["O", 0.8408, 0.5238, 0.6605], ["Al", 0.7281, 0.9854, 0.5696], ["O", 0.7651, 0.7792, 0.8973], ["O", 0.4511, 0.193, 0.7201], ["O", 0.1115, 0.0443, 0.7204], ["Al", 0.2755, 0.9588, 0.8233], ["O", 0.1168, 0.6803, 0.9736], ["Al", 0.6054, 0.157, 0.7436], ["Al", 0.5037, 0.3528, 0.8084], ["Al", 0.2713, 0.4433, 0.8455], ["O", 0.0588, 0.7631, 0.8948], ["Ta", 0.8796, 0.2725, 0.7679], ["Al", 0.6028, 0.2763, 0.9104], ["Ta", 0.7959, 0.6169, 0.526], ["Al", 0.565, 0.074, 0.8303], ["O", 0.6072, 0.5753, 0.6516], ["O", 0.6999, 0.5601, 0.9646], ["O", 0.6037, 0.0818, 0.6923], ["O", 0.8373, 0.9608, 0.6653], ["O", 0.9908, 0.1536, 0.8713], ["O", 0.1136, 0.108, 0.5497], ["Al", 0.8059, 0.4105, 0.8637], ["O", 0.3098, 0.9507, 0.765], ["Al", 0.3558, 0.8961, 0.5089]]}, "definitions": "The barrier for holes is the channel's valence edge less the insulator's, and that for electrons is the insulator's conduction edge less the channel's. By our own rule, the glass's valence edge passes over one filled level for every 20 anions, which in oxides usually puts it 0.2 to 0.7 eV under the highest, and with nitrogen can put it further. Its conduction edge passes over up to as many empty levels that are spread over fewer than ten atoms.", "run_times": ["r²SCAN and HSE06 on the channel's crystal in our DFT code (8 atoms): 44 s on 16 vCPUs (Intel Xeon).", "melt, quench and vibrations of the glass with PET-MAD, 6 runs (119 atoms): 1,177 to 2,408 s each on 4 vCPUs (AMD EPYC, Intel Xeon).", "r²SCAN relaxation of the glass in our DFT code, 6 runs (119 atoms): 113 to 443 s each on 16 vCPUs (AMD EPYC, Intel Xeon).", "levels of the glass in our DFT code, once with HSE06 and twice with dielectric-dependent PBE0, 6 runs (119 atoms): 193 to 352 s each on 16 vCPUs (AMD EPYC, Intel Xeon).", "melt and quench of the insulator on the channel with PET-MAD, 10 runs (239 atoms): 634 to 2,091 s each on 16 vCPUs (AMD EPYC, Intel Xeon).", "r²SCAN relaxation of the stack in our DFT code, 10 runs (239 atoms): 152 to 1,148 s each on 16 vCPUs (AMD EPYC, Intel Xeon)."]}